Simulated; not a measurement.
{"defect": "a vacancy of Al", "place": "5.8 Å into the Al₀.₂₅Ga₀.₇₅N from interface 1, the metal face, (0001), of Al₀.₂₅Ga₀.₇₅N under SiO₂", "stack": "SiO₂ on the polar faces of Al₀.₂₅Ga₀.₇₅N", "series": ["the Al vacancy in a stack of SiO₂ on the polar faces of Al₀.₂₅Ga₀.₇₅N, by its depth at interface 1, the metal face, (0001), of Al₀.₂₅Ga₀.₇₅N under SiO₂"], "model": "The clean cell has 266 atoms and is 11.5 × 11.5 Å in the plane. It repeats 12 Å of Al₀.₂₅Ga₀.₇₅N and 13 Å of amorphous SiO₂, with no vacuum. In the plane the Al₀.₂₅Ga₀.₇₅N has r²SCAN's lattice constant of GaN (a = 3.184 Å). About a quarter of each plane's cations are Al, at random, but its band edges are an ordered alloy's. The film is one small, fully bonded network of about 2.3 g/cm³, which stands in for the glass. Interface 1 has nine Ga–O and three Al–O bonds to the film. Interface 2 has seven N–Si and four N–Ga bonds to the film, with four Ga atoms in the film beside it. Both faces' bonding was chosen by counting electrons, to fill every bond and to offset the crystal's polarisation. The cell has one threefold Al atom and three threefold O atoms. The cell began with the bonds of a model of SiO₂ on the polar faces of GaN. That is one of 48 networks that were annealed by switching bonds under a model of springs, with six H atoms on chosen sorts of site. The learned potential PET-MAD relaxed the lowest, and r²SCAN chose among eight for a low energy, a clean gap, a small field in the channel and a usual density. The cell was aged until 47 anneals and pushes with PET-MAD proposed nothing that r²SCAN put 0.01 eV lower. r²SCAN then relaxed its atoms and its period. A real interface has many local structures, and this is only one.", "method": "Plane-wave PAW DFT in our DFT code, with waves that fade out about a cutoff of 510 eV and end at 561, the one k-point (¼, ¼, ¼) and 0.01 eV of Gaussian smearing. The meta-GGA r²SCAN and the screened hybrid HSE06 each relaxed all the atoms, at a fixed lattice. The learned potential PET-MAD, which knows no charge, relaxed 80 starts near this site and proposed 28 forms. Rough neutral single points, and then the relaxed states' orbitals, suggested which charges could be stable with the Fermi level between about -0.2 and 4.0 eV on HSE06's scale below. No charge past ±4 was tried, nor past ±2 in a cell that differs from the clean one only by an O atom or an added H. r²SCAN relaxed the likeliest forms, and some that were built by rule, with the charge +4, +3, +2, +1, 0, −1, −2 or −3. In each charge that it held, it also relaxed any new form among the lowest two that another learned potential found from those forms and 32 or more distortions. That search had two rounds, whose starts and forms are counted together, repeats included. The second had more and other distortions, and handed up to twice as many forms to r²SCAN. In the end, in the model of the images, one Gaussian and its dipole were replaced, unless that gave a lower energy, by three Gaussian charges of either sign, at the defect's centre and 4 Å above and below it, which add up to its own and are fitted to the far atoms' potential. The forms were then ranked again. HSE06 relaxed the lowest of them and further starts, with the charge +4, +3, +2, +1, 0, −1, −2 or −3. Each charge's lowest state was then solved again, in every functional, with a free spin and a search for lower electronic states. A charge counts only if it stays at the defect. Its periodic images are removed by this study's own solution of Komsa and Pasquarello's model, with a Gaussian charge and a fitted dipole between layers of calculated permittivity, lined up at the far atoms. As a check, HSE06 relaxed each state again in a cell of twice the area, without that search. A layer's band edges are calculated apart, in the same functional on a k-mesh, and lined up by the potential at its inner atoms. They are the bulk material's, and lack a thin layer's confinement, though a monolayer's are those of the lone sheet. A crystal's have r²SCAN's shift from spin–orbit coupling, which nothing else has, and a glass's lie in the tails of its bands. No energy has vibrations or temperature.", "known_errors": "Against 10 measured levels of dangling bonds at Si and SiC under SiO₂, HSE06 was 0.58 eV off on average (28% of the gap). That failed our check, as it did no better between like cases than predicting no change. On Si its +1/0 levels were on average 0.31 eV too low (28%), and its 0/−1 levels 0.13 eV too high (12%). On SiC those of a C adatom over a second-layer C, which may not be the measured centre, were 2.01 eV too high (62%). On the hollow site, which was tried afterwards, its +1/0 level was 0.43 eV too low (13%), and its 0/−1 level 0.92 eV too high (28%). Against 46 measured levels of main-group defects in bulk crystals, placed in the middle of such stacks' channels, HSE06 gave a value for 43, and was 0.13 eV off on average (7% of the gap). That missed our marks, but beat predicting no change between like cases. Against 24 measured levels of transition metals placed likewise, HSE06 was 0.18 eV off on average (13% of the gap). That passed our check. Against 9 measured levels in insulators, which are less surely assigned, HSE06 gave a value for 7, and was 0.54 eV off on average (8% of the insulator's calculated gap), mostly too low. That missed our marks, but beat predicting no change between like cases. Against 36 measured valence offsets at insulators, HSE06 was 0.73 eV off on average (36% of their size), mostly too low. That missed our marks, but beat predicting no change between like cases. HSE06's isotropic hyperfine couplings were a median of 22% from 9 measured ones. That missed our marks, but beat predicting no change between like cases. This stack's HSE06 barrier for holes from Al₀.₂₅Ga₀.₇₅N into amorphous SiO₂, at its (0001) face, is 2.27 eV (70%) under one laboratory's measurement. A 4×4 k-mesh moved r²SCAN's formation energies of seven defects by up to 0.03 eV (about 1%) in a stack on Si that is 12 Å wide, and a Si vacancy's by 0.18 eV (about 5%) in one of 11 Å. The search for forms had one round unless the method says two, and it can miss a lower one, above all in a glass. After one round, a harder search put some charge over 0.1 eV lower in r²SCAN in 18 of 70 random defects, by 0.55 eV on average (19% of those formation energies) and up to 1.3. After two, a third round did so in 8 of 50 others, by 0.47 eV on average (23% of those formation energies) and up to 1.0. A state with fewer than two unpaired electrons had our DFT code's light search for lower electronic states, and its standard one lowered none of 180 such states. In 139 defects, VASP's r²SCAN levels on the same structures differed by 0.02 eV on average (0.8% of the first layer's HSE06 gap).", "notes": ["In HSE06's charge +4, +3 and +2 a neighbouring N has moved into the vacant site and left its own, which makes another defect. So a level between such a charge and another joins two different defects.", "A cell of twice the area moves HSE06's energy of charge +4 by -0.26 eV, so the values aren't converged to better than that.", "HSE06's charge +1 has opposed spins, and is a broken-symmetry state.", "At a level outside the gap of Al₀.₂₅Ga₀.₇₅N, one of the two charges would in time give its carrier to those bands. It stays at the defect here, since this thin cell's gap is wider or its own atoms hold it."], "conventions": "Edges, levels and orbitals count from each functional's own valence edge of Al₀.₂₅Ga₀.₇₅N, where that layer comes nearest to the defect. A formation energy has the Fermi level there, and exchanges atoms with fcc Al. A solid element has its r²SCAN structure, a dense k-mesh, and no spin unless it's Cr, Mn, Fe, Co or Ni. A hybrid's energy for a metal is a doubtful zero, as the program often warned there of an unstable state, and its search lowered Co and Ni by 0.1 to 0.3 eV an atom. Atoms keep their numbers in the clean stack. The near atoms' places count from the defect's centre, with z across the layers. Each is at its periodic image nearest that, so a bond may cross the cell's edge. An IAO charge is an atom's charge in our DFT code's intrinsic atomic orbitals. A distortion includes any shift of whole layers against each other, which so small a cell can exaggerate.", "the_site_in_the_clean_stack_in_HSE06": {"atoms": [{"atom": "Al79", "bonds_angstrom": ["N 1.893", "N 1.896", "N 1.901", "N 1.907"], "bond_angles_degrees": [107.2, 108.2, 109.2, 109.2, 110.9, 112.0], "iao_charge": 1.08}], "distances_between_its_neighbours_angstrom": [3.05, 3.08, 3.1, 3.11, 3.13, 3.15]}, "band_edges_eV": {"HSE06": {"Al₀.₂₅Ga₀.₇₅N": {"valence": 0.0, "conduction": 3.72}, "amorphous SiO₂": {"valence": -0.89, "conduction": 6.58}}, "HISS": {"Al₀.₂₅Ga₀.₇₅N": {"valence": 0.0, "conduction": 4.6}, "amorphous SiO₂": {"valence": -1.17, "conduction": 7.37}}, "TASK": {"Al₀.₂₅Ga₀.₇₅N": {"valence": 0.0, "conduction": 3.68}, "amorphous SiO₂": {"valence": -0.79, "conduction": 7.71}}, "r²SCAN": {"Al₀.₂₅Ga₀.₇₅N": {"valence": 0.0, "conduction": 2.9}, "amorphous SiO₂": {"valence": -0.66, "conduction": 5.71}}, "G₀W₀ from HSE06, in the bulk crystal, on HSE06's scale, with no like correction to the defect's levels": {"known_error": "G₀W₀'s edges aren't shown to be better than the hybrids'. It has no vertex terms or vibrations, its gap of Si is 1.41 eV, or 26% over the 1.12 measured at room temperature, and a start from r²SCAN made seven crystals' gaps 6 to 15% narrower.", "Al₀.₂₅Ga₀.₇₅N": {"valence": -0.83, "conduction": 3.65}}}, "lowest held charges as the Fermi level rises through the gap of Al₀.₂₅Ga₀.₇₅N": {"HSE06": ["+3", "+2", "0", "−1", "−2", "−3"], "HISS": ["+4", "+3", "+1", "0", "−1", "−2", "−3"], "TASK": ["+3", "0", "−1", "−2", "−3"], "r²SCAN": ["+3", "0", "−1", "−2", "−3"]}, "charge_transition_levels": [{"charges": "+4/+3", "eV": {"HSE06": -0.01, "HISS": 0.42, "TASK": -0.54, "r²SCAN": -0.52}, "against Al₀.₂₅Ga₀.₇₅N": {"under the valence edge": ["HSE06", "TASK", "r²SCAN"], "in the gap": ["HISS"]}, "in_HSE06": {"both_charges_can_be_the_lowest": true, "mass_weighted_distortion_angstrom_root_u": 2.2, "from the edges of Al₀.₂₅Ga₀.₇₅N, eV": {"over_valence": -0.01, "under_conduction": 3.73}, "from the edges of amorphous SiO₂, eV": {"over_valence": 0.88, "under_conduction": 6.59}, "at the fixed atoms of charge +4": {"vertical_level_eV": 0.79, "relaxation_energy_eV": 0.8}, "at the fixed atoms of charge +3": {"vertical_level_eV": -0.69, "relaxation_energy_eV": 0.68}, "eV in a cell of twice the area": 0.13}}, {"charges": "+3/+2", "eV": {"HSE06": 1.04, "HISS": 1.37, "TASK": 0.52, "r²SCAN": 0.45}, "against Al₀.₂₅Ga₀.₇₅N": {"in the gap": ["HSE06", "HISS", "TASK", "r²SCAN"]}, "in_HSE06": {"both_charges_can_be_the_lowest": true, "mass_weighted_distortion_angstrom_root_u": 4.7, "note": "The two charges differ in their bonds, so the distortion and any relaxation energy include that rebonding, which may have a barrier.", "from the edges of Al₀.₂₅Ga₀.₇₅N, eV": {"over_valence": 1.04, "under_conduction": 2.68}, "from the edges of amorphous SiO₂, eV": {"over_valence": 1.94, "under_conduction": 5.53}, "at the fixed atoms of charge +3": {"vertical_level_eV": 2.22, "relaxation_energy_eV": 1.18}, "at the fixed atoms of charge +2": {"vertical_level_eV": 0.04, "relaxation_energy_eV": 1.01}, "eV in a cell of twice the area": 1.15}}, {"charges": "+3/0", "eV": {"HSE06": 1.06, "HISS": 1.3, "TASK": 0.32, "r²SCAN": 0.31}, "against Al₀.₂₅Ga₀.₇₅N": {"in the gap": ["HSE06", "HISS", "TASK", "r²SCAN"]}}, {"charges": "+2/+1", "eV": {"HSE06": 1.28, "HISS": 1.11, "TASK": 0.21, "r²SCAN": 0.27}, "against Al₀.₂₅Ga₀.₇₅N": {"in the gap": ["HSE06", "HISS", "TASK", "r²SCAN"]}, "in_HSE06": {"both_charges_can_be_the_lowest": false, "mass_weighted_distortion_angstrom_root_u": 11.8, "note": "The two charges differ in their bonds, so the distortion and any relaxation energy include that rebonding, which may have a barrier.", "from the edges of Al₀.₂₅Ga₀.₇₅N, eV": {"over_valence": 1.28, "under_conduction": 2.44}, "from the edges of amorphous SiO₂, eV": {"over_valence": 2.18, "under_conduction": 5.3}, "at the fixed atoms of charge +2": {"vertical_level_eV": 2.81, "relaxation_energy_eV": 1.53}, "eV in a cell of twice the area": 1.26}}, {"charges": "+2/0", "eV": {"HSE06": 1.07, "HISS": 1.26, "TASK": 0.22, "r²SCAN": 0.24}, "against Al₀.₂₅Ga₀.₇₅N": {"in the gap": ["HSE06", "HISS", "TASK", "r²SCAN"]}, "in_HSE06": {"both_charges_can_be_the_lowest": true, "mass_weighted_distortion_angstrom_root_u": 11.8, "note": "The two charges differ in their bonds, so the distortion and any relaxation energy include that rebonding, which may have a barrier.", "from the edges of Al₀.₂₅Ga₀.₇₅N, eV": {"over_valence": 1.07, "under_conduction": 2.65}, "from the edges of amorphous SiO₂, eV": {"over_valence": 1.96, "under_conduction": 5.51}, "eV in a cell of twice the area": 1.07}}, {"charges": "+1/0", "eV": {"HSE06": 0.85, "HISS": 1.41, "TASK": 0.23, "r²SCAN": 0.21}, "against Al₀.₂₅Ga₀.₇₅N": {"in the gap": ["HSE06", "HISS", "TASK", "r²SCAN"]}, "in_HSE06": {"both_charges_can_be_the_lowest": false, "mass_weighted_distortion_angstrom_root_u": 2.3, "from the edges of Al₀.₂₅Ga₀.₇₅N, eV": {"over_valence": 0.85, "under_conduction": 2.86}, "from the edges of amorphous SiO₂, eV": {"over_valence": 1.75, "under_conduction": 5.72}, "at the fixed atoms of charge +1": {"vertical_level_eV": 1.27, "relaxation_energy_eV": 0.42}, "at the fixed atoms of charge 0": {"vertical_level_eV": 0.31, "relaxation_energy_eV": 0.55}, "eV in a cell of twice the area": 0.87}}, {"charges": "0/−1", "eV": {"HSE06": 1.58, "HISS": 1.96, "TASK": 1.12, "r²SCAN": 1.12}, "against Al₀.₂₅Ga₀.₇₅N": {"in the gap": ["HSE06", "HISS", "TASK", "r²SCAN"]}, "in_HSE06": {"both_charges_can_be_the_lowest": true, "that without the shift of the whole Al₀.₂₅Ga₀.₇₅N against the rest": 3.6, "from the edges of Al₀.₂₅Ga₀.₇₅N, eV": {"over_valence": 1.58, "under_conduction": 2.13}, "from the edges of amorphous SiO₂, eV": {"over_valence": 2.48, "under_conduction": 4.99}, "at the fixed atoms of charge 0": {"vertical_level_eV": 2.09, "relaxation_energy_eV": 0.5}, "at the fixed atoms of charge −1": {"vertical_level_eV": 1.01, "relaxation_energy_eV": 0.58}, "eV in a cell of twice the area": 1.58}}, {"charges": "−1/−2", "eV": {"HSE06": 2.09, "HISS": 2.53, "TASK": 1.33, "r²SCAN": 1.63}, "against Al₀.₂₅Ga₀.₇₅N": {"in the gap": ["HSE06", "HISS", "TASK", "r²SCAN"]}, "in_HSE06": {"both_charges_can_be_the_lowest": true, "mass_weighted_distortion_angstrom_root_u": 12.5, "that without the shift of the whole Al₀.₂₅Ga₀.₇₅N against the rest": 10.1, "note": "The two charges differ in their bonds, so the distortion and any relaxation energy include that rebonding, which may have a barrier.", "note_on_the_distortion": "Its largest move is O154's, about 6 Å from the defect, and may be a rearrangement of the stack's own. The atoms within 5 Å of the defect give 5.9 Å√u.", "from the edges of Al₀.₂₅Ga₀.₇₅N, eV": {"over_valence": 2.09, "under_conduction": 1.63}, "from the edges of amorphous SiO₂, eV": {"over_valence": 2.99, "under_conduction": 4.49}, "at the fixed atoms of charge −1": {"vertical_level_eV": 2.77, "relaxation_energy_eV": 0.68}, "at the fixed atoms of charge −2": {"vertical_level_eV": 1.47, "relaxation_energy_eV": 0.62}, "eV in a cell of twice the area": 2.04}}, {"charges": "−2/−3", "eV": {"HSE06": 2.52, "HISS": 3.01, "TASK": 2.01, "r²SCAN": 2.05}, "against Al₀.₂₅Ga₀.₇₅N": {"in the gap": ["HSE06", "HISS", "TASK", "r²SCAN"]}, "in_HSE06": {"both_charges_can_be_the_lowest": true, "mass_weighted_distortion_angstrom_root_u": 2.2, "from the edges of Al₀.₂₅Ga₀.₇₅N, eV": {"over_valence": 2.52, "under_conduction": 1.19}, "from the edges of amorphous SiO₂, eV": {"over_valence": 3.42, "under_conduction": 4.05}, "at the fixed atoms of charge −2": {"vertical_level_eV": 3.22, "relaxation_energy_eV": 0.7}, "at the fixed atoms of charge −3": {"vertical_level_eV": 1.89, "relaxation_energy_eV": 0.64}, "eV in a cell of twice the area": 2.46}}], "U = E(q+1) + E(q−1) − 2E(q), in eV, by q": {"+3": {"HSE06": 1.06, "HISS": 0.96, "TASK": 1.06, "r²SCAN": 0.96}, "+2": {"HSE06": 0.24, "HISS": -0.26, "TASK": -0.32, "r²SCAN": -0.18}, "+1": {"HSE06": -0.43, "HISS": 0.3, "TASK": 0.02, "r²SCAN": -0.06}, "0": {"HSE06": 0.73, "HISS": 0.55, "TASK": 0.89, "r²SCAN": 0.92}, "−1": {"HSE06": 0.51, "HISS": 0.57, "TASK": 0.21, "r²SCAN": 0.51}, "−2": {"HSE06": 0.43, "HISS": 0.48, "TASK": 0.68, "r²SCAN": 0.42}}, "charge_states": [{"charge": "+4", "formation_energy_eV": {"HSE06": 6.53, "HISS": 5.64, "r²SCAN": 8.95}, "in_HSE06": {"net_spin_moment_mu_B": 1, "atoms": [{"atom": "N67", "bonds_angstrom": {"N74": 1.38, "Ga80": 2.069, "Ga52": 2.071, "Ga85": 2.084}, "bond_angles_degrees": [99.2, 100.7, 102.8, 107.3, 118.8, 124.8], "iao_charge": -0.51, "iao_charge_in_the_clean_stack": -0.91}, {"atom": "N94", "bonds_angstrom": {"N74": 1.261, "Ga112": 2.036, "Ga119": 2.136}, "bond_angles_degrees": [110.5, 115.9, 117.8], "iao_charge": -0.36, "iao_charge_in_the_clean_stack": -0.91}, {"atom": "N74", "bonds_angstrom": {"N94": 1.261, "N67": 1.38}, "bond_angles_degrees": [120.4], "iao_charge": 0.07, "iao_charge_in_the_clean_stack": -0.91}, {"atom": "N72", "bonds_angstrom": {"Al84": 1.873, "Ga77": 1.932, "Ga57": 1.961}, "bond_angles_degrees": [114.3, 114.6, 119.2], "iao_charge": -0.63, "iao_charge_in_the_clean_stack": -0.96}, {"atom": "Ga59", "bonds_angstrom": {"N45": 1.888, "N34": 1.889, "N42": 1.906, "N14": 2.231}, "bond_angles_degrees": [88.6, 90.3, 92.2, 116.3, 120.2, 123.4], "iao_charge": 0.9, "iao_charge_in_the_clean_stack": 0.86}, {"atom": "Ga87", "bonds_angstrom": {"N71": 1.869, "N73": 1.873, "N102": 1.879}, "bond_angles_degrees": [118.1, 118.3, 118.5], "iao_charge": 0.91, "iao_charge_in_the_clean_stack": 0.85}, {"atom": "Ga90", "bonds_angstrom": {"N69": 1.858, "N105": 1.863, "N75": 1.864}, "bond_angles_degrees": [115.1, 117.0, 120.6], "iao_charge": 0.91, "iao_charge_in_the_clean_stack": 0.86}, {"atom": "Ga117", "bonds_angstrom": {"N92": 1.88, "N132": 1.889, "N99": 1.892}, "bond_angles_degrees": [115.3, 117.1, 120.7], "iao_charge": 0.91, "iao_charge_in_the_clean_stack": 0.85}], "distances_across_the_defect_angstrom": {"N94–N74": 1.26, "N67–N74": 1.38, "N67–N94": 2.29, "N74–N72": 2.91, "N67–N72": 3.36, "N94–N72": 3.36}, "new_bonds_angstrom": {"N14–Ga59": 2.23, "Al30–O166": 2.23, "N67–N74": 1.38, "N74–N94": 1.26}, "broken_bonds_angstrom": {"Ga59–N74": 3.96, "N74–Ga87": 3.82, "N74–Ga90": 3.15, "N94–Ga117": 2.89}, "largest_move_of_a_host_atom_angstrom": {"within 5 Å": 1.99, "beyond": 0.3}, "hirshfeld_spins": {"N72": 0.75}, "hyperfine_couplings_MHz": [{"atom": "Ga77", "isotope": "Ga-69", "isotropic": -113.8, "principal_values": [-115.9, -114.1, -111.4]}, {"atom": "N72", "isotope": "N-14", "isotropic": 30.9, "principal_values": [-8.3, -7.7, 108.7]}, {"atom": "Ga57", "isotope": "Ga-69", "isotropic": -92.9, "principal_values": [-98.0, -93.9, -86.7]}, {"atom": "Al84", "isotope": "Al-27", "isotropic": -32.1, "principal_values": [-33.7, -33.0, -29.7]}], "localised_orbitals": [{"eV": 0.6, "spin": "down", "filling": 0.0, "share_on_the_near_atoms": 0.83, "largest_shares": {"N72": 0.66}}, {"eV": 1.55, "spin": "up", "filling": 0.0, "share_on_the_near_atoms": 0.8, "largest_shares": {"N74": 0.29, "N94": 0.2, "N67": 0.07, "Ga117": 0.07}}, {"eV": 1.58, "spin": "down", "filling": 0.0, "share_on_the_near_atoms": 0.79, "largest_shares": {"N74": 0.28, "N94": 0.18, "Ga117": 0.07, "N67": 0.06}}], "included_correction_for_periodic_images_eV": 1.97, "near_atoms_angstrom": {"N74": [0.53, 0.4, 0.21], "N94": [0.36, 0.32, 1.46], "N67": [0.44, 1.63, -0.42], "N72": [-2.02, -0.65, -0.72], "Ga52": [0.46, 1.68, -2.49], "Ga119": [1.4, -1.27, 2.43], "Ga77": [-3.1, 0.78, 0.0], "N34": [0.0, -0.04, -3.21], "Ga57": [-1.76, -0.59, -2.66], "Ga80": [-0.91, 3.11, 0.06], "Al84": [-2.21, -2.38, -0.02], "Ga112": [0.48, 2.03, 2.55], "Ga85": [2.34, 2.36, 0.0], "Ga117": [-2.1, -0.59, 2.68], "Ga87": [0.75, -3.41, 0.12], "Ga90": [3.49, -0.67, 0.04], "N99": [-2.15, -2.31, 1.89], "N102": [0.8, -3.04, 1.96], "N71": [-0.91, -3.55, -0.71], "N105": [3.16, -0.76, 1.87], "N92": [-3.1, 0.83, 1.95], "Ga59": [1.38, -1.33, -3.25], "N69": [3.59, 1.05, -0.66], "N42": [0.83, -3.15, -3.26], "N45": [3.19, -0.78, -3.26], "N73": [2.21, -4.31, -0.65], "N132": [-1.82, -0.5, 4.54], "N75": [4.48, -2.06, -0.71], "N14": [1.43, -1.32, -5.48]}}, "change of HSE06's formation energy in a cell of twice the area, eV": -0.26, "higher_forms_without_the_electronic_search": {"r²SCAN": [{"eV_higher": 0.13, "net_spin_moment_mu_B": 1, "new_bonds_angstrom": {"N14–Ga59": 2.23, "Al30–O166": 2.26, "N67–N74": 1.44, "N72–N74": 1.47, "N74–N94": 1.43}, "broken_bonds_angstrom": {"Ga59–N74": 4.17, "N74–Ga87": 3.88, "N74–Ga90": 3.96}}, {"eV_higher": 0.18, "net_spin_moment_mu_B": 1, "new_bonds_angstrom": {"N14–Ga59": 2.28, "N72–N74": 1.41, "N74–N94": 1.27}, "broken_bonds_angstrom": {"Ga59–N74": 3.92, "N74–Ga87": 3.04, "N74–Ga90": 3.83, "N94–Ga112": 2.91}}, {"eV_higher": 0.28, "net_spin_moment_mu_B": 1, "new_bonds_angstrom": {"N67–N72": 1.42, "N67–N94": 1.27}, "broken_bonds_angstrom": {"Ga52–N67": 3.61, "N67–Ga80": 3.18, "N67–Ga85": 3.82, "N94–Ga119": 2.89}}, {"eV_higher": 0.35, "net_spin_moment_mu_B": 1, "new_bonds_angstrom": {"N67–N74": 1.4, "N67–N94": 1.27}, "broken_bonds_angstrom": {"Ga52–N67": 3.56, "N67–Ga80": 3.84, "N67–Ga85": 3.11, "N94–Ga117": 2.9}}]}}, {"charge": "+3", "formation_energy_eV": {"HSE06": 6.52, "HISS": 6.06, "r²SCAN": 8.44}, "in_HSE06": {"net_spin_moment_mu_B": 0, "atoms": [{"atom": "N67", "bonds_angstrom": {"N74": 1.385, "Ga85": 2.06, "Ga52": 2.064, "Ga80": 2.066}, "bond_angles_degrees": [98.1, 101.3, 102.2, 108.2, 118.4, 125.6], "iao_charge": -0.51, "iao_charge_in_the_clean_stack": -0.91}, {"atom": "N94", "bonds_angstrom": {"N74": 1.26, "Ga112": 2.023, "Ga119": 2.1}, "bond_angles_degrees": [112.0, 115.3, 117.5], "iao_charge": -0.36, "iao_charge_in_the_clean_stack": -0.91}, {"atom": "N74", "bonds_angstrom": {"N94": 1.26, "N67": 1.385}, "bond_angles_degrees": [120.0], "iao_charge": 0.1, "iao_charge_in_the_clean_stack": -0.91}, {"atom": "N72", "bonds_angstrom": {"Al84": 1.796, "Ga77": 1.859, "Ga57": 1.876}, "bond_angles_degrees": [110.6, 111.0, 116.4], "iao_charge": -1.0, "iao_charge_in_the_clean_stack": -0.96}, {"atom": "Ga59", "bonds_angstrom": {"N34": 1.881, "N45": 1.89, "N42": 1.906, "N14": 2.284}, "bond_angles_degrees": [87.5, 89.3, 91.2, 116.6, 120.5, 122.9], "iao_charge": 0.9, "iao_charge_in_the_clean_stack": 0.86}, {"atom": "Ga87", "bonds_angstrom": {"N71": 1.863, "N73": 1.879, "N102": 1.883}, "bond_angles_degrees": [117.1, 118.6, 118.7], "iao_charge": 0.91, "iao_charge_in_the_clean_stack": 0.85}, {"atom": "Ga90", "bonds_angstrom": {"N69": 1.857, "N75": 1.864, "N105": 1.866}, "bond_angles_degrees": [115.0, 116.4, 121.1], "iao_charge": 0.9, "iao_charge_in_the_clean_stack": 0.86}, {"atom": "Ga117", "bonds_angstrom": {"N92": 1.873, "N99": 1.886, "N132": 1.906}, "bond_angles_degrees": [114.3, 116.1, 121.8], "iao_charge": 0.91, "iao_charge_in_the_clean_stack": 0.85}], "distances_across_the_defect_angstrom": {"N94–N74": 1.26, "N67–N74": 1.39, "N67–N94": 2.29, "N74–N72": 2.81, "N94–N72": 3.25, "N67–N72": 3.26}, "new_bonds_angstrom": {"N14–Ga59": 2.28, "Al30–O166": 2.27, "N67–N74": 1.39, "N74–N94": 1.26}, "broken_bonds_angstrom": {"Ga59–N74": 3.92, "N74–Ga87": 3.81, "N74–Ga90": 3.1, "N94–Ga117": 2.89}, "largest_move_of_a_host_atom_angstrom": {"within 5 Å": 1.98, "beyond": 0.28}, "localised_orbitals": [{"eV": -0.47, "spin": "both", "filling": 1.0, "share_on_the_near_atoms": 0.77, "largest_shares": {"N72": 0.6}}, {"eV": 1.99, "spin": "both", "filling": 0.0, "share_on_the_near_atoms": 0.78, "largest_shares": {"N74": 0.28, "N94": 0.18, "Ga117": 0.08, "N67": 0.06}}, {"eV": 2.38, "spin": "both", "filling": 0.0, "share_on_the_near_atoms": 0.55, "largest_shares": {"Ga87": 0.2, "Ga90": 0.13, "N74": 0.1, "Ga59": 0.06}}], "included_correction_for_periodic_images_eV": 1.12, "near_atoms_angstrom": {"N74": [0.58, 0.41, 0.22], "N94": [0.4, 0.32, 1.47], "N67": [0.46, 1.63, -0.41], "N72": [-1.88, -0.62, -0.65], "Ga52": [0.46, 1.67, -2.47], "Ga119": [1.4, -1.26, 2.42], "Ga77": [-3.03, 0.71, -0.04], "Ga57": [-1.77, -0.59, -2.53], "Al84": [-2.2, -2.29, -0.06], "N34": [-0.01, -0.04, -3.2], "Ga80": [-0.92, 3.1, 0.06], "Ga112": [0.48, 2.03, 2.54], "Ga85": [2.34, 2.36, 0.0], "Ga117": [-2.09, -0.59, 2.64], "Ga87": [0.73, -3.39, 0.1], "Ga90": [3.49, -0.66, 0.04], "N99": [-2.15, -2.31, 1.88], "N102": [0.8, -3.04, 1.95], "Ga59": [1.37, -1.32, -3.21], "N71": [-0.93, -3.56, -0.72], "N92": [-3.1, 0.83, 1.94], "N105": [3.17, -0.76, 1.87], "N69": [3.59, 1.06, -0.65], "N42": [0.83, -3.15, -3.26], "N45": [3.18, -0.78, -3.25], "N73": [2.2, -4.3, -0.64], "N132": [-1.82, -0.5, 4.52], "N75": [4.47, -2.06, -0.71], "N14": [1.42, -1.31, -5.49]}}, "change of HSE06's formation energy in a cell of twice the area, eV": -0.12, "higher_forms_without_the_electronic_search": {"r²SCAN": [{"eV_higher": 0.2, "net_spin_moment_mu_B": 0, "new_bonds_angstrom": {"N14–Ga59": 2.31, "N67–N74": 1.54, "N72–N74": 1.6, "N74–N94": 1.55}, "broken_bonds_angstrom": {"Ga59–N74": 3.88, "N74–Ga87": 3.62, "N74–Ga90": 3.67}}, {"eV_higher": 0.3, "net_spin_moment_mu_B": 0, "new_bonds_angstrom": {"N67–N72": 1.43, "N67–N94": 1.27}, "broken_bonds_angstrom": {"Ga52–N67": 3.58, "N67–Ga80": 3.15, "N67–Ga85": 3.79, "N94–Ga119": 2.87}}, {"eV_higher": 0.41, "net_spin_moment_mu_B": 0, "new_bonds_angstrom": {"N67–N72": 1.59, "N67–N74": 1.56, "N67–N94": 1.56}, "broken_bonds_angstrom": {"Ga52–N67": 3.53, "N67–Ga80": 3.67, "N67–Ga85": 3.69}}]}}, {"charge": "+2", "formation_energy_eV": {"HSE06": 7.56, "HISS": 7.43, "r²SCAN": 8.88}, "in_HSE06": {"net_spin_moment_mu_B": 1, "atoms": [{"atom": "N67", "bonds_angstrom": {"N74": 1.436, "Ga85": 2.012, "Ga80": 2.037, "Ga52": 2.061}, "bond_angles_degrees": [100.4, 100.7, 101.3, 108.0, 117.9, 125.6], "iao_charge": -0.52, "iao_charge_in_the_clean_stack": -0.91}, {"atom": "N94", "bonds_angstrom": {"N74": 1.424, "Ga112": 1.994, "Ga119": 2.038, "Ga117": 2.15}, "bond_angles_degrees": [99.8, 105.5, 105.7, 109.5, 109.9, 125.3], "iao_charge": -0.51, "iao_charge_in_the_clean_stack": -0.91}, {"atom": "N74", "bonds_angstrom": {"N94": 1.424, "N67": 1.436}, "bond_angles_degrees": [118.1], "iao_charge": -0.05, "iao_charge_in_the_clean_stack": -0.91}, {"atom": "N72", "bonds_angstrom": {"Al84": 1.795, "Ga77": 1.862, "Ga57": 1.864}, "bond_angles_degrees": [111.5, 111.5, 118.1], "iao_charge": -0.99, "iao_charge_in_the_clean_stack": -0.96}, {"atom": "Ga59", "bonds_angstrom": {"N34": 1.878, "N45": 1.888, "N42": 1.903, "N14": 2.336}, "bond_angles_degrees": [86.4, 88.4, 90.4, 116.7, 120.4, 122.6], "iao_charge": 0.9, "iao_charge_in_the_clean_stack": 0.86}, {"atom": "Ga87", "bonds_angstrom": {"N71": 1.87, "N102": 1.879, "N73": 1.886}, "bond_angles_degrees": [116.7, 117.2, 120.1], "iao_charge": 0.91, "iao_charge_in_the_clean_stack": 0.85}, {"atom": "Ga90", "bonds_angstrom": {"N69": 1.858, "N105": 1.861, "N75": 1.879}, "bond_angles_degrees": [115.3, 115.9, 119.5], "iao_charge": 0.89, "iao_charge_in_the_clean_stack": 0.86}], "distances_across_the_defect_angstrom": {"N94–N74": 1.42, "N67–N74": 1.44, "N67–N94": 2.45, "N74–N72": 2.79, "N94–N72": 3.24, "N67–N72": 3.28}, "new_bonds_angstrom": {"N14–Ga59": 2.34, "N67–N74": 1.44, "N74–N94": 1.42}, "broken_bonds_angstrom": {"Ga59–N74": 3.91, "N74–Ga87": 3.7, "N74–Ga90": 3.08}, "largest_move_of_a_host_atom_angstrom": {"within 5 Å": 1.95, "beyond": 0.25}, "hirshfeld_spins": {"N74": 0.59}, "hyperfine_couplings_MHz": [{"atom": "Ga117", "isotope": "Ga-69", "isotropic": 223.4, "principal_values": [208.8, 209.2, 252.3]}, {"atom": "Ga85", "isotope": "Ga-69", "isotropic": 180.1, "principal_values": [168.7, 169.9, 201.8]}, {"atom": "N74", "isotope": "N-14", "isotropic": 53.3, "principal_values": [14.7, 14.8, 130.2]}, {"atom": "N72", "isotope": "N-14", "isotropic": 5.4, "principal_values": [3.8, 3.8, 8.6]}], "localised_orbitals": [{"eV": -0.22, "spin": "up", "filling": 1.0, "share_on_the_near_atoms": 0.74, "largest_shares": {"N72": 0.41, "N74": 0.08, "N94": 0.08}}, {"eV": -0.03, "spin": "down", "filling": 1.0, "share_on_the_near_atoms": 0.78, "largest_shares": {"N72": 0.59}}, {"eV": 0.27, "spin": "up", "filling": 1.0, "share_on_the_near_atoms": 0.84, "largest_shares": {"N74": 0.3, "N72": 0.2, "N94": 0.1, "N67": 0.09}}, {"eV": 2.61, "spin": "down", "filling": 0.0, "share_on_the_near_atoms": 0.52, "largest_shares": {"Ga90": 0.18, "Ga87": 0.17, "N74": 0.1, "Ga59": 0.07}}, {"eV": 2.63, "spin": "up", "filling": 0.0, "share_on_the_near_atoms": 0.49, "largest_shares": {"Ga87": 0.2, "Ga90": 0.17, "Ga59": 0.09, "N74": 0.06}}, {"eV": 3.04, "spin": "down", "filling": 0.0, "share_on_the_near_atoms": 0.81, "largest_shares": {"N74": 0.43, "N67": 0.07, "N94": 0.07}}], "included_correction_for_periodic_images_eV": 0.46, "near_atoms_angstrom": {"N74": [0.51, 0.31, 0.28], "N94": [0.14, 0.22, 1.65], "N67": [0.43, 1.59, -0.36], "N72": [-1.95, -0.63, -0.67], "Ga52": [0.43, 1.65, -2.42], "Ga117": [-1.76, -0.46, 2.39], "Ga119": [1.36, -1.21, 2.45], "Ga57": [-1.8, -0.59, -2.52], "Ga77": [-3.07, 0.72, -0.04], "N34": [-0.03, -0.05, -3.19], "Ga80": [-0.92, 3.06, 0.07], "Al84": [-2.22, -2.3, -0.06], "Ga85": [2.27, 2.32, 0.02], "Ga112": [0.48, 1.96, 2.56], "Ga87": [0.73, -3.38, 0.12], "Ga90": [3.42, -0.66, 0.05], "Ga59": [1.35, -1.33, -3.17], "N102": [0.81, -3.03, 1.96], "N105": [3.15, -0.76, 1.89], "N71": [-0.93, -3.57, -0.73], "N69": [3.56, 1.05, -0.65], "N45": [3.15, -0.78, -3.23], "N42": [0.82, -3.15, -3.26], "N73": [2.19, -4.31, -0.64], "N75": [4.43, -2.05, -0.7], "N14": [1.41, -1.31, -5.51]}}, "change of HSE06's formation energy in a cell of twice the area, eV": -0.01, "higher_forms_without_the_electronic_search": {"r²SCAN": [{"eV_higher": 0.19, "net_spin_moment_mu_B": 1, "new_bonds_angstrom": {"N67–N72": 1.47, "N67–N74": 1.45, "N67–N94": 1.43}, "broken_bonds_angstrom": {"Ga52–N67": 3.5, "N67–Ga80": 3.63, "N67–Ga85": 3.63}}, {"eV_higher": 0.22, "net_spin_moment_mu_B": 1, "new_bonds_angstrom": {"N67–N74": 1.44, "N72–N74": 1.47, "N74–N94": 1.43}, "broken_bonds_angstrom": {"Ga59–N74": 3.63, "N74–Ga87": 3.59, "N74–Ga90": 3.63}}, {"eV_higher": 0.34, "net_spin_moment_mu_B": 1, "new_bonds_angstrom": {"N67–N74": 1.53, "N72–N74": 1.59, "N74–N94": 1.54}, "broken_bonds_angstrom": {"Ga59–N74": 3.54, "N74–Ga87": 3.46, "N74–Ga90": 3.5}}, {"eV_higher": 1.69, "net_spin_moment_mu_B": 1, "new_bonds_angstrom": {"N73–N74": 1.67}, "broken_bonds_angstrom": {"N73–Ga86": 2.97}}]}}, {"charge": "+1", "formation_energy_eV": {"HSE06": 8.84, "HISS": 8.54, "r²SCAN": 9.15}, "in_HSE06": {"net_spin_moment_mu_B": 0, "atoms": [{"atom": "N67", "bonds_angstrom": {"Ga85": 1.929, "Ga52": 1.929, "Ga80": 1.935}, "bond_angles_degrees": [112.4, 114.3, 118.1], "iao_charge": -0.58, "iao_charge_in_the_clean_stack": -0.91}, {"atom": "N94", "bonds_angstrom": {"Ga117": 1.947, "Ga112": 1.956, "Ga119": 1.959}, "bond_angles_degrees": [115.2, 116.9, 116.9], "iao_charge": -0.58, "iao_charge_in_the_clean_stack": -0.91}, {"atom": "N74", "bonds_angstrom": {"Ga87": 1.935, "Ga90": 1.936, "Ga59": 1.946}, "bond_angles_degrees": [113.5, 115.3, 118.4], "iao_charge": -0.58, "iao_charge_in_the_clean_stack": -0.91}, {"atom": "N72", "bonds_angstrom": {"Al84": 1.886, "Ga77": 1.939, "Ga57": 1.954}, "bond_angles_degrees": [114.0, 114.4, 119.5], "iao_charge": -0.63, "iao_charge_in_the_clean_stack": -0.96}], "distances_across_the_defect_angstrom": {"N67–N94": 3.5, "N94–N72": 3.57, "N94–N74": 3.6, "N74–N72": 3.63, "N67–N74": 3.65, "N67–N72": 3.66}, "largest_move_of_a_host_atom_angstrom": {"within 5 Å": 0.33, "beyond": 0.06}, "hirshfeld_spins": {"N74": -0.76, "N67": 0.76, "N72": 0.75, "N94": -0.75}, "localised_orbitals": [{"eV": 1.43, "spin": "down", "filling": 0.0, "share_on_the_near_atoms": 0.82, "largest_shares": {"N72": 0.41, "N67": 0.29}}, {"eV": 1.46, "spin": "up", "filling": 0.0, "share_on_the_near_atoms": 0.8, "largest_shares": {"N94": 0.38, "N74": 0.31}}, {"eV": 1.83, "spin": "down", "filling": 0.0, "share_on_the_near_atoms": 0.83, "largest_shares": {"N67": 0.42, "N72": 0.3}}], "included_correction_for_periodic_images_eV": 0.13, "near_atoms_angstrom": {"N94": [0.0, 0.03, 2.17], "N67": [0.5, 2.04, -0.66], "N72": [-2.01, -0.63, -0.7], "N74": [1.52, -1.47, -0.72], "Ga52": [0.45, 1.77, -2.57], "Ga119": [1.38, -1.31, 2.52], "N34": [0.01, -0.01, -3.16], "Ga117": [-1.82, -0.53, 2.57], "Ga77": [-3.1, 0.8, 0.02], "Ga57": [-1.76, -0.55, -2.63], "Ga112": [0.46, 1.9, 2.56], "Ga87": [0.84, -3.12, 0.04], "Al84": [-2.2, -2.37, -0.01], "Ga59": [1.36, -1.31, -2.65], "Ga85": [2.29, 2.34, 0.0], "Ga90": [3.19, -0.76, -0.02], "Ga80": [-0.92, 3.16, 0.03]}}, "change of HSE06's formation energy in a cell of twice the area, eV": -0.03, "higher_forms_without_the_electronic_search": {"HSE06": [{"eV_higher": 0.06, "net_spin_moment_mu_B": 4}], "r²SCAN": [{"eV_higher": 0.07, "net_spin_moment_mu_B": 4}, {"eV_higher": 0.27, "net_spin_moment_mu_B": 0, "new_bonds_angstrom": {"N67–N74": 1.38, "N74–N94": 1.37}, "broken_bonds_angstrom": {"Ga59–N74": 3.45, "N74–Ga87": 3.45, "N74–Ga90": 3.14}}, {"eV_higher": 0.41, "net_spin_moment_mu_B": 0, "new_bonds_angstrom": {"Ga52–Ga85": 2.8, "N67–N72": 1.6, "N67–N74": 1.55, "N67–N94": 1.56}, "broken_bonds_angstrom": {"Ga52–N67": 3.24, "N67–Ga80": 3.39, "N67–Ga85": 3.39}}, {"eV_higher": 0.47, "net_spin_moment_mu_B": 0, "new_bonds_angstrom": {"N67–N74": 1.54, "N72–N74": 1.6, "N74–N94": 1.55}, "broken_bonds_angstrom": {"Ga59–N74": 3.37, "N74–Ga87": 3.36, "N74–Ga90": 3.39}}, {"eV_higher": 0.54, "net_spin_moment_mu_B": 0, "new_bonds_angstrom": {"N74–N94": 1.2}, "broken_bonds_angstrom": {"Ga59–N74": 3.58, "N74–Ga87": 3.2, "N74–Ga90": 3.19, "N94–Ga119": 2.45}}, {"eV_higher": 0.64, "net_spin_moment_mu_B": 2, "new_bonds_angstrom": {"N67–N74": 1.42, "N74–N94": 1.42}, "broken_bonds_angstrom": {"Ga59–N74": 3.61, "N74–Ga87": 3.61, "N74–Ga90": 3.46}}, {"eV_higher": 1.51, "net_spin_moment_mu_B": 0}, {"eV_higher": 2.06, "net_spin_moment_mu_B": 0, "new_bonds_angstrom": {"N73–N74": 1.66}, "broken_bonds_angstrom": {"N73–Ga86": 2.98}}]}}, {"charge": "0", "formation_energy_eV": {"HSE06": 9.7, "HISS": 9.94, "r²SCAN": 9.36}, "in_HSE06": {"net_spin_moment_mu_B": 3, "atoms": [{"atom": "N67", "bonds_angstrom": {"Ga52": 1.916, "Ga85": 1.92, "Ga80": 1.925}, "bond_angles_degrees": [112.3, 114.1, 118.4], "iao_charge": -0.6, "iao_charge_in_the_clean_stack": -0.91}, {"atom": "N94", "bonds_angstrom": {"Ga117": 1.928, "Ga119": 1.942, "Ga112": 1.942}, "bond_angles_degrees": [115.1, 117.0, 117.0], "iao_charge": -0.61, "iao_charge_in_the_clean_stack": -0.91}, {"atom": "N74", "bonds_angstrom": {"Ga87": 1.924, "Ga90": 1.926, "Ga59": 1.932}, "bond_angles_degrees": [113.2, 114.9, 118.8], "iao_charge": -0.6, "iao_charge_in_the_clean_stack": -0.91}, {"atom": "N72", "bonds_angstrom": {"Al84": 1.831, "Ga77": 1.885, "Ga57": 1.895}, "bond_angles_degrees": [110.3, 111.1, 116.7], "iao_charge": -0.9, "iao_charge_in_the_clean_stack": -0.96}], "distances_across_the_defect_angstrom": {"N94–N72": 3.4, "N67–N94": 3.48, "N74–N72": 3.49, "N67–N72": 3.53, "N94–N74": 3.56, "N67–N74": 3.64}, "largest_move_of_a_host_atom_angstrom": {"within 5 Å": 0.31, "beyond": 0.04}, "hirshfeld_spins": {"N67": 0.72, "N74": 0.72, "N94": 0.7, "N72": 0.24}, "hyperfine_couplings_MHz": [{"atom": "N67", "isotope": "N-14", "isotropic": 12.4, "principal_values": [-0.2, -0.1, 37.5]}, {"atom": "N74", "isotope": "N-14", "isotropic": 12.0, "principal_values": [-0.5, -0.5, 36.9]}, {"atom": "N94", "isotope": "N-14", "isotropic": 12.3, "principal_values": [0.2, 0.2, 36.5]}, {"atom": "N72", "isotope": "N-14", "isotropic": 9.0, "principal_values": [4.6, 4.7, 17.6]}], "localised_orbitals": [{"eV": 0.51, "spin": "down", "filling": 1.0, "share_on_the_near_atoms": 0.77, "largest_shares": {"N72": 0.47, "N94": 0.08}}, {"eV": 1.83, "spin": "down", "filling": 0.0, "share_on_the_near_atoms": 0.82, "largest_shares": {"N72": 0.21, "N67": 0.2, "N94": 0.19, "N74": 0.12}}, {"eV": 2.27, "spin": "down", "filling": 0.0, "share_on_the_near_atoms": 0.82, "largest_shares": {"N74": 0.4, "N94": 0.29}}, {"eV": 2.32, "spin": "down", "filling": 0.0, "share_on_the_near_atoms": 0.82, "largest_shares": {"N67": 0.44, "N94": 0.15, "N74": 0.14}}], "included_correction_for_periodic_images_eV": 0.0, "near_atoms_angstrom": {"N72": [-1.87, -0.6, -0.63], "N94": [0.0, 0.03, 2.14], "N67": [0.49, 2.03, -0.65], "N74": [1.51, -1.46, -0.71], "Ga57": [-1.75, -0.54, -2.52], "Ga52": [0.44, 1.76, -2.55], "Ga119": [1.36, -1.31, 2.5], "Ga77": [-3.05, 0.74, -0.01], "Ga117": [-1.81, -0.53, 2.52], "Al84": [-2.18, -2.3, -0.04], "N34": [0.01, -0.01, -3.17], "Ga112": [0.45, 1.87, 2.54], "Ga87": [0.82, -3.1, 0.02], "Ga59": [1.34, -1.29, -2.63], "Ga85": [2.27, 2.33, -0.01], "Ga90": [3.17, -0.76, -0.03], "Ga80": [-0.93, 3.14, 0.02]}}, "change of HSE06's formation energy in a cell of twice the area, eV": -0.01, "higher_forms_without_the_electronic_search": {"HSE06": [{"eV_higher": 0.04, "net_spin_moment_mu_B": 1}], "r²SCAN": [{"eV_higher": 0.13, "net_spin_moment_mu_B": 1}]}}, {"charge": "−1", "formation_energy_eV": {"HSE06": 11.28, "HISS": 11.9, "r²SCAN": 10.48}, "in_HSE06": {"net_spin_moment_mu_B": 2, "atoms": [{"atom": "N67", "bonds_angstrom": {"Ga85": 1.854, "Ga52": 1.863, "Ga80": 1.866}, "bond_angles_degrees": [108.6, 109.5, 115.2], "iao_charge": -0.9, "iao_charge_in_the_clean_stack": -0.91}, {"atom": "N94", "bonds_angstrom": {"Ga117": 1.923, "Ga119": 1.934, "Ga112": 1.937}, "bond_angles_degrees": [115.2, 117.7, 118.2], "iao_charge": -0.59, "iao_charge_in_the_clean_stack": -0.91}, {"atom": "N74", "bonds_angstrom": {"Ga90": 1.92, "Ga87": 1.922, "Ga59": 1.928}, "bond_angles_degrees": [112.8, 115.3, 120.4], "iao_charge": -0.58, "iao_charge_in_the_clean_stack": -0.91}, {"atom": "N72", "bonds_angstrom": {"Al84": 1.798, "Ga77": 1.861, "Ga57": 1.871}, "bond_angles_degrees": [109.8, 112.0, 118.8], "iao_charge": -0.97, "iao_charge_in_the_clean_stack": -0.96}, {"atom": "Ga142", "bonds_angstrom": {"N121": 1.906, "N135": 1.907, "N126": 1.909}, "bond_angles_degrees": [112.5, 112.5, 117.6], "iao_charge": 0.99, "iao_charge_in_the_clean_stack": 0.99}, {"atom": "O154", "bonds_angstrom": {"Si178": 1.649, "Al144": 1.852}, "bond_angles_degrees": [130.8], "iao_charge": -0.9, "iao_charge_in_the_clean_stack": -0.86}], "distances_across_the_defect_angstrom": {"N67–N94": 3.34, "N94–N72": 3.44, "N67–N72": 3.47, "N74–N72": 3.53, "N67–N74": 3.53, "N94–N74": 3.58}, "broken_bonds_angstrom": {"Ga142–O154": 2.52}, "largest_move_of_a_host_atom_angstrom": {"within 5 Å": 0.33, "beyond": 0.23}, "hirshfeld_spins": {"N74": 0.74, "N94": 0.72}, "hyperfine_couplings_MHz": [{"atom": "N94", "isotope": "N-14", "isotropic": 19.1, "principal_values": [0.0, 0.3, 57.0]}, {"atom": "N74", "isotope": "N-14", "isotropic": 18.3, "principal_values": [-1.0, -0.9, 56.9]}, {"atom": "N67", "isotope": "N-14", "isotropic": 5.4, "principal_values": [3.2, 3.5, 9.5]}, {"atom": "N72", "isotope": "N-14", "isotropic": 3.0, "principal_values": [1.4, 1.7, 6.0]}], "localised_orbitals": [{"eV": 0.69, "spin": "down", "filling": 1.0, "share_on_the_near_atoms": 0.72, "largest_shares": {"N72": 0.29, "N67": 0.23, "N94": 0.05}}, {"eV": 0.7, "spin": "up", "filling": 1.0, "share_on_the_near_atoms": 0.71, "largest_shares": {"N67": 0.29, "N72": 0.28}}, {"eV": 1.0, "spin": "up", "filling": 1.0, "share_on_the_near_atoms": 0.78, "largest_shares": {"N72": 0.34, "N67": 0.33}}, {"eV": 1.28, "spin": "down", "filling": 1.0, "share_on_the_near_atoms": 0.8, "largest_shares": {"N67": 0.36, "N72": 0.31}}, {"eV": 2.51, "spin": "down", "filling": 0.0, "share_on_the_near_atoms": 0.81, "largest_shares": {"N94": 0.38, "N74": 0.23, "N67": 0.07}}, {"eV": 2.76, "spin": "down", "filling": 0.0, "share_on_the_near_atoms": 0.82, "largest_shares": {"N74": 0.45, "N94": 0.27}}], "included_correction_for_periodic_images_eV": 0.13, "near_atoms_angstrom": {"N67": [0.45, 1.89, -0.58], "N72": [-1.93, -0.63, -0.63], "N94": [-0.02, 0.03, 2.15], "N74": [1.49, -1.48, -0.72], "Ga52": [0.42, 1.77, -2.44], "Ga57": [-1.77, -0.54, -2.5], "Ga119": [1.34, -1.31, 2.48], "Ga117": [-1.83, -0.55, 2.48], "Ga77": [-3.05, 0.73, -0.04], "Ga112": [0.43, 1.88, 2.5], "N34": [-0.01, -0.01, -3.17], "Ga85": [2.17, 2.32, -0.04], "Ga80": [-0.87, 3.08, -0.01], "Al84": [-2.22, -2.31, -0.06], "Ga59": [1.31, -1.29, -2.63], "Ga87": [0.79, -3.11, 0.01], "Ga90": [3.14, -0.75, -0.05], "Al144": [-2.41, -2.24, 5.19], "N126": [-4.0, -2.87, 4.36], "N121": [-4.85, 0.29, 4.44], "N135": [4.43, -1.99, 4.53], "Ga142": [-5.24, -1.52, 4.91], "O154": [-3.48, -1.95, 6.67], "Si178": [-3.24, -2.29, 8.26]}}, "change of HSE06's formation energy in a cell of twice the area, eV": -0.02, "higher_forms_without_the_electronic_search": {"r²SCAN": [{"eV_higher": 0.65, "net_spin_moment_mu_B": 0}]}}, {"charge": "−2", "formation_energy_eV": {"HSE06": 13.37, "HISS": 14.43, "r²SCAN": 12.11}, "in_HSE06": {"net_spin_moment_mu_B": 1, "atoms": [{"atom": "N67", "bonds_angstrom": {"Ga52": 1.907, "Ga85": 1.914, "Ga80": 1.918}, "bond_angles_degrees": [113.3, 115.0, 119.1], "iao_charge": -0.57, "iao_charge_in_the_clean_stack": -0.91}, {"atom": "N94", "bonds_angstrom": {"Ga117": 1.839, "Ga112": 1.856, "Ga119": 1.863}, "bond_angles_degrees": [115.3, 116.4, 118.1], "iao_charge": -0.91, "iao_charge_in_the_clean_stack": -0.91}, {"atom": "N74", "bonds_angstrom": {"Ga59": 1.845, "Ga90": 1.85, "Ga87": 1.851}, "bond_angles_degrees": [111.7, 112.7, 116.3], "iao_charge": -0.92, "iao_charge_in_the_clean_stack": -0.91}, {"atom": "N72", "bonds_angstrom": {"Al84": 1.799, "Ga77": 1.852, "Ga57": 1.855}, "bond_angles_degrees": [111.7, 112.3, 119.1], "iao_charge": -0.99, "iao_charge_in_the_clean_stack": -0.96}, {"atom": "Al144", "bonds_angstrom": {"N132": 1.814, "N131": 1.837, "N126": 1.841}, "bond_angles_degrees": [116.1, 118.3, 120.6], "iao_charge": 1.18, "iao_charge_in_the_clean_stack": 1.19}, {"atom": "O154", "bonds_angstrom": {"Si178": 1.595, "Ga142": 1.836}, "bond_angles_degrees": [162.8], "iao_charge": -0.89, "iao_charge_in_the_clean_stack": -0.86}, {"atom": "Ga150", "bonds_angstrom": {"N134": 1.877, "N129": 1.895, "N135": 1.901}, "bond_angles_degrees": [113.9, 116.0, 116.3], "iao_charge": 0.93, "iao_charge_in_the_clean_stack": 0.94}, {"atom": "O243", "bonds_angstrom": {"Si185": 1.666, "Si204": 1.686}, "bond_angles_degrees": [141.7], "iao_charge": -0.89, "iao_charge_in_the_clean_stack": -0.83}], "distances_across_the_defect_angstrom": {"N67–N94": 3.44, "N94–N74": 3.46, "N94–N72": 3.46, "N74–N72": 3.51, "N67–N74": 3.57, "N67–N72": 3.61}, "broken_bonds_angstrom": {"Al144–O154": 3.32, "Ga150–O243": 2.77}, "largest_move_of_a_host_atom_angstrom": {"within 5 Å": 0.32, "beyond": 0.99}, "hirshfeld_spins": {"N67": 0.75}, "hyperfine_couplings_MHz": [{"atom": "N67", "isotope": "N-14", "isotropic": 39.4, "principal_values": [0.4, 0.5, 117.4]}, {"atom": "Ga52", "isotope": "Ga-69", "isotropic": -105.4, "principal_values": [-111.6, -108.1, -96.4]}, {"atom": "Ga80", "isotope": "Ga-69", "isotropic": -103.2, "principal_values": [-105.1, -104.2, -100.3]}, {"atom": "N68", "isotope": "N-14", "isotropic": 4.8, "principal_values": [2.8, 2.8, 8.7]}], "localised_orbitals": [{"eV": 1.58, "spin": "up", "filling": 1.0, "share_on_the_near_atoms": 0.78, "largest_shares": {"N94": 0.39, "N72": 0.27}}, {"eV": 1.63, "spin": "up", "filling": 1.0, "share_on_the_near_atoms": 0.78, "largest_shares": {"N74": 0.46, "N72": 0.16}}, {"eV": 1.64, "spin": "down", "filling": 1.0, "share_on_the_near_atoms": 0.79, "largest_shares": {"N72": 0.4, "N94": 0.22, "N74": 0.07}}, {"eV": 1.7, "spin": "down", "filling": 1.0, "share_on_the_near_atoms": 0.78, "largest_shares": {"N74": 0.42, "N94": 0.23}}, {"eV": 3.06, "spin": "down", "filling": 0.0, "share_on_the_near_atoms": 0.84, "largest_shares": {"N67": 0.69}}], "included_correction_for_periodic_images_eV": 0.58, "near_atoms_angstrom": {"N72": [-1.9, -0.62, -0.64], "N94": [0.08, 0.06, 2.11], "N74": [1.52, -1.39, -0.68], "N67": [0.54, 2.04, -0.66], "Ga117": [-1.65, -0.46, 2.41], "Ga119": [1.37, -1.25, 2.42], "Ga57": [-1.72, -0.55, -2.49], "Ga77": [-3.02, 0.72, -0.02], "Ga52": [0.48, 1.74, -2.54], "Al84": [-2.13, -2.29, -0.04], "Ga59": [1.39, -1.3, -2.52], "Ga112": [0.5, 1.82, 2.53], "Ga87": [0.93, -3.02, -0.04], "N34": [0.04, -0.02, -3.17], "Ga80": [-0.88, 3.13, 0.03], "Ga90": [3.16, -0.81, -0.05], "Ga85": [2.32, 2.3, 0.0], "N134": [1.46, -1.29, 4.4], "N132": [-1.73, -0.52, 4.5], "Al144": [-2.11, -2.27, 4.73], "N129": [3.58, 1.05, 4.37], "N131": [-0.81, -3.55, 4.53], "Ga150": [3.2, -0.74, 4.85], "N126": [-3.84, -2.84, 4.45], "N135": [4.59, -2.0, 4.54], "Ga142": [-5.12, -1.5, 5.24], "Si204": [1.09, -1.15, 7.56], "O243": [2.65, -0.52, 7.55], "Si185": [3.48, 0.92, 7.52], "O154": [-4.53, -1.8, 6.95], "Si178": [-3.65, -2.24, 8.21]}}, "change of HSE06's formation energy in a cell of twice the area, eV": -0.07, "higher_forms_without_the_electronic_search": {"r²SCAN": [{"eV_higher": 0.06, "net_spin_moment_mu_B": 1}]}}, {"charge": "−3", "formation_energy_eV": {"HSE06": 15.9, "HISS": 17.44, "r²SCAN": 14.16}, "in_HSE06": {"net_spin_moment_mu_B": 0, "atoms": [{"atom": "N67", "bonds_angstrom": {"Ga52": 1.836, "Ga85": 1.841, "Ga80": 1.842}, "bond_angles_degrees": [110.6, 111.9, 117.0], "iao_charge": -0.92, "iao_charge_in_the_clean_stack": -0.91}, {"atom": "N94", "bonds_angstrom": {"Ga117": 1.829, "Ga119": 1.854, "Ga112": 1.856}, "bond_angles_degrees": [118.4, 118.5, 120.6], "iao_charge": -0.91, "iao_charge_in_the_clean_stack": -0.91}, {"atom": "N74", "bonds_angstrom": {"Ga59": 1.842, "Ga87": 1.842, "Ga90": 1.845}, "bond_angles_degrees": [112.3, 112.5, 118.0], "iao_charge": -0.92, "iao_charge_in_the_clean_stack": -0.91}, {"atom": "N72", "bonds_angstrom": {"Al84": 1.79, "Ga77": 1.849, "Ga57": 1.853}, "bond_angles_degrees": [111.2, 113.0, 120.8], "iao_charge": -0.99, "iao_charge_in_the_clean_stack": -0.96}, {"atom": "Al144", "bonds_angstrom": {"N132": 1.805, "N131": 1.836, "N126": 1.84}, "bond_angles_degrees": [116.3, 117.7, 121.2], "iao_charge": 1.17, "iao_charge_in_the_clean_stack": 1.19}, {"atom": "O154", "bonds_angstrom": {"Si178": 1.592, "Ga142": 1.841}, "bond_angles_degrees": [162.1], "iao_charge": -0.89, "iao_charge_in_the_clean_stack": -0.86}, {"atom": "Ga150", "bonds_angstrom": {"N134": 1.866, "N129": 1.892, "N135": 1.9}, "bond_angles_degrees": [114.7, 115.8, 116.6], "iao_charge": 0.93, "iao_charge_in_the_clean_stack": 0.94}, {"atom": "O243", "bonds_angstrom": {"Si185": 1.664, "Si204": 1.686}, "bond_angles_degrees": [141.8], "iao_charge": -0.89, "iao_charge_in_the_clean_stack": -0.83}], "distances_across_the_defect_angstrom": {"N67–N94": 3.49, "N67–N74": 3.52, "N74–N72": 3.55, "N67–N72": 3.56, "N94–N74": 3.59, "N94–N72": 3.59}, "broken_bonds_angstrom": {"Al144–O154": 3.33, "Ga150–O243": 2.79}, "largest_move_of_a_host_atom_angstrom": {"within 5 Å": 0.39, "beyond": 1.01}, "localised_orbitals": [{"eV": 1.29, "spin": "both", "filling": 1.0, "share_on_the_near_atoms": 0.68, "largest_shares": {"N72": 0.16, "N94": 0.16, "N74": 0.13, "N67": 0.13}}, {"eV": 1.96, "spin": "both", "filling": 1.0, "share_on_the_near_atoms": 0.77, "largest_shares": {"N72": 0.34, "N94": 0.29}}, {"eV": 2.03, "spin": "both", "filling": 1.0, "share_on_the_near_atoms": 0.79, "largest_shares": {"N74": 0.22, "N67": 0.2, "N94": 0.16, "N72": 0.11}}, {"eV": 2.15, "spin": "both", "filling": 1.0, "share_on_the_near_atoms": 0.78, "largest_shares": {"N67": 0.32, "N74": 0.28}}], "included_correction_for_periodic_images_eV": 1.22, "near_atoms_angstrom": {"N67": [0.52, 1.95, -0.61], "N72": [-1.92, -0.63, -0.64], "N74": [1.53, -1.42, -0.67], "N94": [0.08, 0.03, 2.27], "Ga117": [-1.67, -0.48, 2.41], "Ga52": [0.48, 1.76, -2.43], "Ga57": [-1.7, -0.54, -2.47], "Ga119": [1.39, -1.28, 2.42], "Ga77": [-3.01, 0.74, -0.02], "Ga112": [0.5, 1.82, 2.5], "Ga59": [1.38, -1.28, -2.5], "Al84": [-2.13, -2.3, -0.04], "N34": [0.05, -0.01, -3.16], "Ga80": [-0.8, 3.08, 0.0], "Ga87": [0.93, -3.04, -0.04], "Ga85": [2.24, 2.29, -0.03], "Ga90": [3.15, -0.8, -0.05], "N134": [1.49, -1.33, 4.41], "N132": [-1.76, -0.53, 4.51], "Al144": [-2.11, -2.29, 4.73], "N129": [3.59, 1.04, 4.37], "N131": [-0.8, -3.56, 4.54], "Ga150": [3.21, -0.75, 4.83], "N126": [-3.84, -2.85, 4.46], "N135": [4.6, -2.01, 4.54], "Ga142": [-5.11, -1.51, 5.23], "Si204": [1.08, -1.15, 7.53], "O243": [2.65, -0.51, 7.55], "Si185": [3.48, 0.93, 7.51], "O154": [-4.55, -1.81, 6.95], "Si178": [-3.66, -2.23, 8.2]}}, "change of HSE06's formation energy in a cell of twice the area, eV": -0.13, "higher_forms_without_the_electronic_search": {"r²SCAN": [{"eV_higher": 0.14, "net_spin_moment_mu_B": 0, "broken_bonds_angstrom": {"Ga137–O151": 2.72, "Ga142–O154": 2.85}}]}}], "agreement_of_the_functionals": {"formation_energies_of_one_sign": "8 of 8"}, "run_times": ["r²SCAN relaxation in our DFT code, 28 runs (265 to 266 atoms): 43 to 1,893 s each on 16 vCPUs (AMD EPYC, AMD EPYC 9755, Intel Xeon).", "search of the defect's forms with the learned potential PET-MAD, 2 runs (265 atoms): 321 to 408 s each on 16 vCPUs (AMD EPYC).", "r²SCAN single point with a search for lower states in our DFT code, 9 runs (265 to 266 atoms): 146 to 1,573 s each on 16 vCPUs (AMD EPYC, Intel Xeon, Intel Xeon 6975P-C).", "r²SCAN rough single points on the proposed forms in our DFT code, 4 runs (265 atoms): 123 to 211 s each on 16 vCPUs (AMD EPYC, AMD EPYC 9755, Intel Xeon).", "relaxations with a learned potential, and not DFT, 16 runs (265 atoms): 6 to 13 s each on one shared H100.", "r²SCAN relaxation in our DFT code, 34 runs (265 to 266 atoms): 12 to 57 s each on one H100.", "r²SCAN single point with a search for lower states in our DFT code (265 atoms): 28 s on one H100.", "HSE06 relaxation in our DFT code, 20 runs (265 to 531 atoms): 18 to 104 s each on one H100.", "HSE06 single point with a search for lower states in our DFT code (266 atoms): 35 s on one H200.", "HSE06 single point with a search for lower states in our DFT code, 21 runs (265 atoms): 38 to 204 s each on one H100.", "HISS single point with a search for lower states in our DFT code, 9 runs (265 to 266 atoms): 56 to 120 s each on one H100.", "TASK single point with a search for lower states in our DFT code, 8 runs (265 atoms): 13 to 33 s each on one H100.", "TASK single point with a search for lower states in our DFT code (266 atoms): 122 s on 16 vCPUs (AMD EPYC).", "HSE06 relaxation in our DFT code (532 atoms): 41 s on one H200."]}